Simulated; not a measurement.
{"formula": "CaSc2O4", "space_group": "Cmcm", "property": "dielectric response", "method": {"name": "r²SCAN perturbation theory, at 0 K", "program": "dft", "known_error": "In our tests against measurements, in r²SCAN, electronic permittivities under 5, in transition metals' compounds, were typically 10% off (4 crystals), and static ones from 20 to 40 were 16% off (20, mostly measured at room temperature)."}, "notes": ["The indices and the reflectance, at normal incidence, hold well below the gap and above the vibrations, and the polarisability is by Clausius and Mossotti's relation. A single permittivity is a mean over directions, and the single index and the reflectance follow from the mean electronic permittivity. The principal indices are listed lowest first, and the birefringence is their spread.", "Tensors have x along a and y in the plane of a and b, and a Born tensor is that of the atom at its site's listed position, with a row for each direction of the field. An element's sites are numbered in the structure's order.", "The listed frequencies are harmonic, at Γ and transverse, with each degenerate set given once. Stability away from Γ wasn't calculated.", "The remaining notes are on the crystal's structure and ground state.", "The gap in r²SCAN is typically 20 to 30% too narrow, by our tests."], "structure": {"cell": {"a": 3.111, "b": 10.277, "c": 10.363}, "sites": [["Ca", "4c", 0, 0.1121, 0.25], ["Sc", "8f", 0, 0.3663, 0.0724], ["O", "4a", 0, 0, 0], ["O", "4c", 0, 0.4505, 0.25], ["O", "8f", 0, 0.2657, 0.61]], "relaxed_in": "r²SCAN", "starting_structure": "a calculated one from the Alexandria database"}, "values": {"static_permittivity": 20.4, "electronic_permittivity": 4.21, "ionic_permittivity": 16.2, "refractive_index": 2.05, "principal_refractive_indices": [2.019, 2.052, 2.085], "birefringence": 0.066, "reflectance_below_the_gap": 0.119, "electronic_polarisability_Å3_per_formula_unit": 10.2, "static_permittivity_tensor": [[22.9, 0, 0], [0, 17.8, 0], [0, 0, 20.4]], "electronic_permittivity_tensor": [[4.35, 0, 0], [0, 4.21, 0], [0, 0, 4.08]], "born_charges_e": [{"site": "Ca", "mean": 2.48, "tensor": [[2.42, 0, 0], [0, 2.65, 0], [0, 0, 2.37]]}, {"site": "Sc", "mean": 3.78, "tensor": [[4.01, 0, 0], [0, 3.68, 0.36], [0, 0.5, 3.65]]}, {"site": "O1", "mean": -2.55, "tensor": [[-3.05, 0, 0], [0, -2.72, 0.59], [0, 0.55, -1.89]]}, {"site": "O2", "mean": -2.56, "tensor": [[-1.82, 0, 0], [0, -2.35, 0], [0, 0, -3.51]]}, {"site": "O3", "mean": -2.47, "tensor": [[-2.79, 0, 0], [0, -2.48, 0.04], [0, 0.06, -2.13]]}], "infrared_active_frequencies_cm-1": [96, 166, 206, 211, 257, 293, 307, 339, 343, 353, 358, 386, 398, 441, 480, 572, 609, 621], "permittivity_that_each_adds": [1.49, 0.47, 1.58, 0.49, 0.53, 5.46, 0.12, 2.99, 0.0, 0.45, 0.45, 0.25, 1.61, 0.06, 0.15, 0.0, 0.06, 0.0], "other_optical_frequencies_cm-1": [88, 144, 166, 174, 188, 210, 252, 292, 329, 336, 361, 364, 383, 404, 409, 430, 455, 456, 474, 543, 681], "highest_polar_longitudinal_frequency_cm-1": 714}, "ground_state": {"method": "r²SCAN", "program": "dft", "energy_above_hull_meV_per_atom": 16, "magnetic_order": "none"}, "notes_on_the_results": {"notes": ["Of the 16.2 that the ions add to the mean permittivity, 5.46 comes from the vibration at 293 cm⁻¹ (kinetic energy 70% O, 16% Sc and 13% Ca), 2.99 from that at 339 cm⁻¹ (78% O and 16% Sc) and 1.61 from that at 398 cm⁻¹ (52% O and 45% Sc). The lowest vibration that adds 0.1 or more is at 96 cm⁻¹ (44% O, 39% Sc and 18% Ca), and adds 1.49. The polar vibrations' mean frequency, weighted by what each adds and taken over inverse squares, is 216 cm⁻¹.", "The lowest optical vibration's kinetic energy is 76% Sc and 24% O, and the highest one's 85% O and 11% Sc.", "The structure's symmetry forbids piezoelectricity.", "The remaining notes are on the crystal's structure and ground state.", "The crystal lies 16 meV per atom above another structure of this formula, a measured one (COD 1528585) in space group Pnma."]}, "run_times": {"this_property": ["r²SCAN DFPT Γ-point phonons, permittivity and Born charges with their ground state (14 atoms, 80 k-points, further k-points of its own for the field's response): 26 s on 16 vCPUs (AMD EPYC)."]}}